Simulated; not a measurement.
{"formula": "TiRuAs", "space_group": "Ima2", "property": "Mössbauer parameters", "of": {"nucleus": "99Ru"}, "method": {"name": "r²SCAN", "program": "dft", "known_error": "In our tests its isomer shifts missed 11 measured ones by 0.06 mm/s on average, of a range of 1.9."}, "notes": ["The parameters are for atoms at rest. Velocities are for the γ ray of 89.4 keV. The coupling is eQVzz, for the excited level's tabulated quadrupole moment Q of +231 mb (Stone, IAEA, INDC(NDS)-0833, 2021). A site's number counts its element's sites in the structure's order.", "The hyperfine field rests on the calculated magnetic order, leaves out its orbital and dipolar parts, which can be as large, and isn't given as a value. In our tests on two oxides, with parallel spins, it was 0.9 and 2.9 times the measured one.", "The isomer shift is against Ru metal, from the density at the nucleus by a straight line that is fitted to the measured shifts of 11 sites. Four of those are complex ions, which we calculated in salts of our own choice. We haven't compared this nucleus's calculated couplings with measured ones.", "The gradients are those of the magnetic state, whose order, uneven filling of the orbitals or slight distortion can give a site a gradient or an asymmetry that the structure's symmetry forbids.", "The remaining notes are on the crystal's structure and ground state.", "r²SCAN can give a metal moments that are too large, or that the real one lacks, and can choose the wrong order."], "caution": "The crystal's structure or ground state is in some doubt; see the notes after the results.", "values": {"sites": {"Ru1": {"isomer_shift_mm_per_s": -0.47, "quadrupole_coupling_mm_per_s": -0.33, "Vzz_1e21_V_per_m2": -4.25, "asymmetry": 0.67, "Vzz_axis": "at 83° to its shortest bond (to As)", "contact_hyperfine_field_T": null}, "Ru2": {"isomer_shift_mm_per_s": -0.46, "quadrupole_coupling_mm_per_s": -0.19, "Vzz_1e21_V_per_m2": -2.49, "asymmetry": 0.27, "Vzz_axis": "at 32° to its shortest bond (to As)", "contact_hyperfine_field_T": null}}, "mean_isomer_shift_mm_per_s": -0.46}, "structure": {"cell": {"a": 7.355, "b": 11.182, "c": 6.49}, "sites": [["Ti", "4b", 0.25, 0.0005, 0], ["Ti", "4b", 0.25, 0.1951, 0.3762], ["Ti", "4b", 0.25, 0.7185, 0.8573], ["Ru", "4a", 0, 0, 0.331], ["Ru", "8c", 0.0404, 0.1236, 0.7052], ["As", "4b", 0.25, 0.536, 0.0847], ["As", "8c", 0.0029, 0.1669, 0.0796]], "relaxed_in": "r²SCAN", "starting_structure": "a calculated one from the Materials Project"}, "ground_state": {"method": "r²SCAN", "program": "dft", "energy_above_hull_meV_per_atom": 20, "magnetic_order": "ferromagnetic", "kind_of_order_is_decided_in_this_method": false}, "notes_on_the_results": {"notes": ["At Ru1 the calculation gives a contact hyperfine field of −3.0 T, counted as positive along the crystal's net spin moment.", "At Ru2 the calculation gives a contact hyperfine field of −2.2 T, counted as positive along the crystal's net spin moment.", "By Löwdin's projections, Ru1's d orbitals hold 7.53 electrons, and dxy + dx²−y² − (dxz + dyz)/2 − dz² is −0.26, with z along the axis of Vzz; Ru2's d orbitals hold 7.50 electrons, and dxy + dx²−y² − (dxz + dyz)/2 − dz² is −0.13, with z along the axis of Vzz. These counts move charge from anions to cations, so they compare only between sites with like neighbours, and to about 0.03 electron. A positive imbalance makes Vzz more positive, but uneven p orbitals, which aren't counted, often outweigh it.", "The remaining notes are on the crystal's structure and ground state.", "The magnetic order is undecided, since the lowest states are too close to rank with confidence."]}, "run_times": {"this_property": ["r²SCAN single point with electric field gradients, 2 runs (18 atoms, spin-polarised): 90 s (384 k-points) and 2.0 min (720 k-points) on 16 vCPUs (AMD EPYC).", "r²SCAN single point (18 atoms, 384 k-points, spin-polarised): 92 s on 16 vCPUs (AMD EPYC).", "Together these used 80 vCPU-minutes."]}}